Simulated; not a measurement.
{"material": "A free film of wurtzite (P6₃mc) GaN with (11-20) faces, 10 layers of cations thick, at its crystal's own lattice, with 1 × (HF taken up) on each face of the cell", "series": ["A free film of wurtzite (P6₃mc) GaN with (11-20) faces, 10 layers of cations thick, at its crystal's own lattice, with both faces ended alike. What changes is the ending.", "A free film of a compound in the phase wurtzite (P6₃mc) with (11-20) faces, 10 layers of cations thick, at its crystal's own lattice, with 1 × (HF taken up) on each face of the cell. What changes is the compound.", "A free film of wurtzite (P6₃mc) GaN with (11-20) faces, 10 layers of cations thick, at its crystal's own lattice, with n × (HF taken up) on each face of the cell. What changes is the number n."], "method": "Plane-wave PAW DFT in VASP 6.6.1, with static nuclei and a 600 eV cutoff, on a neutral periodic film of Ga20N20H2F2 with 14 Å of vacuum and a dipole correction. It was cut from the crystal's r²SCAN+rVV10 structure (indexed on a cell of 3.185, 3.185 and 5.188 Å at 90.0°, 90.0° and 120.0°), with a face of 5.188 × 5.516 Å at 90.0°. Energies are on a 2×3 k-mesh that is shifted off Γ. Levels are on a 4×4 one with Γ, which can miss a band's edge, and so are HSE06's energies, as differences from r²SCAN+rVV10's. One-shot HSE06 is HSE06's energy and levels on r²SCAN+rVV10's orbitals, without self-consistency. There is no vibrational energy, substrate or electrode. The learned potential PET-MAD, with an electrostatic term of ours, relaxed 580 arrangements of a face on 2 cuts of the crystal, with the inside held, and then 48 whole films. It also relaxed 1 start made from the forms that like films take at another thickness or strain, in a smaller cell or in a like compound. With steps from PET-MAD, r²SCAN+rVV10 relaxed 3 structures, and this is the lowest that keeps the phase. The others ended +0.07 and +0.15 eV from it. No larger cell was searched, and no other phase unless this film or a like one fell into it. Every atom was free, with no symmetry. The other functionals' values are single points on that structure and on its crystal's. By our own marks, a film keeps its phase if at most a twentieth of its middle layers' bonds break, as few are new, and as vectors they lie within 0.28 Å of the crystal's on average. A bond that moves by over 1.2 Å counts as broken.", "known_errors": ["We have no measured energy for this sort of ending.", "The crystals' ionisation energies in HSE06, one-shot or self-consistent, against 9 from photoemission on oxides and GaN: 7% off on average (our mark is 10%), and 3 are too large in size; the changes between them are 71% off (mark 50%), and 24 of 27 go the right way. This missed our marks.", "A search with twice the effort, from another seed, found a lower form, by over 0.02 J/m², in 3 of 34 films with an ending or moved ions that keep their phase. The largest gain was 0.09 J/m², or 8% of their mean surface energy.", "The records give the forms so found, but a film with no such start may have missed as much.", "With hydrogen on the faces, the levels depend on which of several nearly tied arrangements is lowest. In 33 of our first 94 watered films with several forms, those within 0.1 eV of each other differed by over 0.5 eV in the vacuum's step, and by up to 1.9 eV, or 30% of an ionisation energy.", "In PBEsol, Quantum ESPRESSO's energies for each area differ from VASP's by 1.1% on average, in 82 of our bare films.", "On average over the 22 of our bare GaN films that had both, one-shot HSE06 differs from self-consistent HSE06 by 0.2% in the energy for each area, +0.15 eV (+2.4%) in the ionisation energy and -0.00 eV (-0.1%) in the gap."], "thickness_at_the_crystal's_density_nm": 1.59, "r²SCAN+rVV10_phase": "Of the 48 bonds that its middle has as cut, it has broken 0, and it has made 0 new. As vectors they lie 0.02 Å from the crystal's. The coordination there is 4.0. So it keeps its phase.", "energies": {"about": "The film's energy over that of its crystal and the gases, for the area of its two faces, so it's their mean. The cell takes up 2 HF, as free molecules at 0 K.", "surface_energy_J_per_m2": {"r²SCAN+rVV10": 0.795, "r²SCAN": 0.616, "PBEsol": 0.615, "LDA": 0.625, "one-shot HSE06": 0.609, "spread_as_percent_of_the_main_value": 23}, "the_compound's_usual_phase": "wurtzite (P6₃mc)", "the_film's_energy_over_that_phase's_crystal_and_the_gases_meV_per_cation": {"r²SCAN+rVV10": 141.9, "r²SCAN": 110.1, "PBEsol": 109.9, "LDA": 111.7, "one-shot HSE06": 108.8}, "coverage": "3.49 × (HF taken up) per nm²", "energy_of_the_change_from_the_bare_film_eV": {"for": "each (HF taken up)", "r²SCAN+rVV10": -2.495, "r²SCAN": -2.406, "PBEsol": -2.231, "LDA": -2.528, "one-shot HSE06": -2.259, "methods_agree_on_the_sign": "yes"}}, "r²SCAN+rVV10_stress": {"about": "The film's stress beyond its crystal's, as the mean of its two faces. It's positive where a face would shrink, and x is along the cell's first axis.", "surface_stress_N_per_m": {"xx": -0.36, "yy": -1.09, "xy": 0.21}}, "r²SCAN+rVV10_polarisation": {"cations'_mean_shift_against_the_anions_along_x_y_and_the_normal_A": {"in_the_crystal": [0.64, 0.0, 0.0], "in_the_film's_middle": [0.641, 0.0, 0.0]}, "about_that_shift": "The film's is the crystal's, plus the mean change in each middle cation's offset from the centre of the 5 anions that are its nearest in the unstrained crystal.", "that_shift_in_the_middle_along_the_crystal's_as_percent_of_it": 100}, "levels_eV": {"the_top's_vacuum_over_the_bottom's": {"r²SCAN+rVV10": 0.0, "r²SCAN": 0.0, "PBEsol": 0.0, "LDA": 0.0}, "about_the_edges": "Against the vacuum beside each face. The film's own edges are its last filled and first empty levels, wherever in the film they lie. The crystal's edges are those of the bulk, placed by the mean potential at the middle layers' cations, so they leave out surface states and confinement.", "the_film's_own_edges": {"r²SCAN+rVV10": {"top": {"ionisation_energy": 6.92, "electron_affinity": 4.73}, "bottom": {"ionisation_energy": 6.92, "electron_affinity": 4.72}, "gap": 2.19}, "one-shot HSE06": {"top": {"ionisation_energy": 7.51, "electron_affinity": 4.39}, "bottom": {"ionisation_energy": 7.51, "electron_affinity": 4.39}, "gap": 3.12}}, "the_crystal's_edges": {"r²SCAN+rVV10": {"top": {"ionisation_energy": 7.02, "electron_affinity": 4.73}, "bottom": {"ionisation_energy": 7.01, "electron_affinity": 4.73}, "gap": 2.28}, "one-shot HSE06": {"top": {"ionisation_energy": 7.56, "electron_affinity": 4.41}, "bottom": {"ionisation_energy": 7.56, "electron_affinity": 4.4}, "gap": 3.16}}, "change_in_the_crystal's_ionisation_energy_from_the_bare_film_as_the_faces'_mean": {"r²SCAN+rVV10": 0.94, "one-shot HSE06": 0.94, "methods_agree_on_the_sign": "yes"}}, "r²SCAN+rVV10_structure": {"about": "Coordinations are Hoppe's effective ones, with their weighted bond lengths. An anion's charge is Bader's, with its hydrogens'. A face's anions are those down to 1.2 Å under its outer layer of cations.", "space_group_within_0.05_A": "Pc", "its_cut_leaves_two_like_faces": true, "the_crystal": {"coordination": 4.0, "bond_A": 1.949, "bader_charge_e": 1.62, "anions": ["2 N on 4 cations at 1.95 Å, -1.62 e"]}, "layers_of_cations_from_the_top": {"coordination": [3.4, 4.0, 4.0, 4.0, 4.0, 4.0, 4.0, 4.0, 4.0, 3.4], "bond_A": [1.88, 1.943, 1.951, 1.948, 1.948, 1.948, 1.948, 1.951, 1.943, 1.88], "bader_charge_e": [1.64, 1.63, 1.62, 1.62, 1.62, 1.62, 1.62, 1.62, 1.63, 1.64]}, "spacings_between_them_A": [1.478, 1.62, 1.583, 1.594, 1.59, 1.594, 1.583, 1.619, 1.477], "their_changes_from_the_crystal's_percent": [-7.2, 1.7, -0.6, 0.1, -0.1, 0.1, -0.6, 1.7, -7.2], "each_face's_anions_and_any_foreign_ones_inside": {"top": ["1 F on 1 cation at 1.80 Å, -0.76 e", "1 N on 3 cations at 1.86 Å, -1.53 e", "1 NH on 3 cations at 1.95 Å, -1.03 e"], "bottom": ["1 F on 1 cation at 1.80 Å, -0.76 e", "1 N on 3 cations at 1.86 Å, -1.53 e", "1 NH on 3 cations at 1.95 Å, -1.03 e"]}, "cell_A": [[5.188, 0.0, 0.0], [0.0, 5.516, 0.0], [0.0, 0.0, 31.1]], "fractional_positions": {"F": "0.8384 0.6806 0.7747; 0.8381 0.1803 0.2253", "H": "0.4502 0.7542 0.7566; 0.4503 0.2539 0.2433", "Ga": "0.9913 0.8388 0.7311; 0.5274 0.1443 0.7234; 0.9957 0.3334 0.6805; 0.5035 0.6618 0.6790; 0.9987 0.8356 0.6283; 0.5021 0.1675 0.6270; 0.5013 0.6699 0.5769; 0.0000 0.3364 0.5767; 0.0008 0.8368 0.5257; 0.5016 0.1701 0.5254; 0.5017 0.6701 0.4746; 0.0009 0.3368 0.4742; 0.0001 0.8363 0.4233; 0.5014 0.1698 0.4230; 0.5024 0.6673 0.3729; 0.9989 0.3354 0.3716; 0.5038 0.1615 0.3209; 0.9959 0.8332 0.3194; 0.5275 0.6440 0.2765; 0.9914 0.3385 0.2688", "N": "0.3664 0.8343 0.7303; 0.8749 0.1607 0.7287; 0.3728 0.3334 0.6794; 0.8768 0.6657 0.6790; 0.3768 0.8345 0.6286; 0.8775 0.1694 0.6274; 0.8775 0.6699 0.5768; 0.3770 0.3367 0.5766; 0.3776 0.8369 0.5258; 0.8778 0.1701 0.5253; 0.8778 0.6700 0.4746; 0.3777 0.3369 0.4742; 0.3771 0.8366 0.4233; 0.8776 0.1698 0.4232; 0.8777 0.6693 0.3726; 0.3769 0.3343 0.3714; 0.8770 0.1654 0.3209; 0.3730 0.8331 0.3206; 0.8751 0.6604 0.2712; 0.3665 0.3340 0.2696"}}, "run_times": ["a crystal's r²SCAN+rVV10 relaxation in VASP, with steps from PET-MAD (4 atoms): 391 s on 8 vCPUs (AMD EPYC).", "a search of the faces with the learned potential PET-MAD, 6 runs (40 to 44 atoms): 113 to 151 s each on 16 vCPUs (AMD EPYC, Intel Xeon).", "a film's r²SCAN+rVV10 relaxation in VASP, with steps from PET-MAD, 4 runs (40 to 44 atoms): 811 to 1,375 s each on 16 vCPUs (AMD EPYC, Intel Xeon).", "relaxations with the learned potential PET-MAD, 3 runs (44 atoms): 20 to 31 s each on 8 vCPUs (AMD EPYC, Intel Xeon).", "a film's single points in VASP, in r²SCAN+rVV10, r²SCAN, PBEsol and the LDA, with Bader's charges by critic2, 2 runs (40 to 44 atoms): 1,073 to 1,328 s each on 16 vCPUs (AMD EPYC, Intel Xeon).", "a film's one-shot HSE06 single point in VASP, after one in r²SCAN+rVV10 (44 atoms): 1,227 s on 32 vCPUs (AMD EPYC).", "a crystal's single points in VASP, in r²SCAN+rVV10, r²SCAN, PBEsol and the LDA, with Bader's charges by critic2, 2 runs (4 atoms): 211 to 286 s each on 8 vCPUs (AMD EPYC).", "a crystal's one-shot HSE06 single point in VASP, after one in r²SCAN+rVV10, 2 runs (4 atoms): 320 to 599 s each on 8 vCPUs (AMD EPYC).", "a film's one-shot HSE06 single point in VASP, after one in r²SCAN+rVV10 (40 atoms): 1,998 s on 16 vCPUs (AMD EPYC).", "a molecule's r²SCAN+rVV10 relaxation in VASP, and its single points in the other functionals (2 atoms): 496 s on 16 vCPUs (AMD EPYC)."]}